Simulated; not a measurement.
{"material": "amorphous SiO₂/largely crystalline HfO₂ with an oxide layer of 75% Sr and 25% Tc", "family": "dipole layers between amorphous silica and largely crystalline hafnia", "design": {"dopant": "Tc", "codopant": "Sr", "share": 75}, "added_cations_1e14_per_cm2": {"Sr": 5.44, "Tc": 1.81}, "method": "Learned potentials made this structure. NEP89 quenched the two films, and PET-MAD relaxed them, and then, with every mass set to 25 u, melted the middle of the stack at 5000 K, held it at 3200 K for 4.5 ps, cooled it to 1400 K in 9 ps and then to 100 K, and relaxed it. r²SCAN at 500 eV (PAW, Γ point, dipole correction) then relaxed it for up to 12 steps, towards 0.12 eV/Å. Atoms tagged 0 stayed where the potentials put them, and those tagged 2 moved as one body. The undoped stacks' and crystalline oxides' values were calculated beforehand in the DFT code, with the same PAW files. A threshold shift is the vacuum step of a blank, which is the same stack with a layer of HfO₂, less this stack's. In trials with Tc alone, no chain of bonds joined the silica to the hafnia in 8 of 11 cells. The shift of such a cell is that of two separate faces with the oxide between them, and not of a bonded gate stack.", "check_against_measurements": "This method missed its check: for six elements, differences between mean shifts were 0.32 V off, where 0.25 was allowed and predicting no change gives 0.44. That supports a large change's direction, and not its size. The other quantities are unchecked. Measured with Sr alone, in other stacks: the most negative of five caps of unknown dose (Kirsch et al., Applied Physics Letters, 2008), whose shifts were 0.25 to 0.6 V in size (Sivasubramani et al., VLSI Symposium 2007). No measured shift was compared for Tc.", "limits": "There is no silicon channel, gate metal or fixed charge, and the layer was put at the interface by hand. The potentials have no explicit long-range electrostatics. PET-MAD's energies favour large dipoles more than r²SCAN's do, so it probably exaggerates differences between layers. The slab's free faces can set its gap. The melt's height is fixed by an assumed volume for each oxide, which the added thickness mostly repeats.", "note": "This is one small glass. Its step scatters from glass to glass by 0.6 to 1.2 V, depending on the layer, so only the mean of many is a prediction. A state's shares are as the DFT code divides it among the atoms, and another division would give other shares.", "zero_of_the_shifts": "The blank only adds HfO₂ to HfO₂, which should shift nothing, yet its vacuum step lies 0.26 ± 0.05 V from that of the stack with no layer, for an unknown cause. So the zero of these shifts is unsure by about that much, and those from the blank were mostly more negative than the measured ones.", "threshold_shift_of_all_cells_V": {"mean": -0.883, "standard_error": 0.09, "cells": 110, "mean_from_the_stack_with_no_layer": -0.602}, "r2SCAN": {"vacuum_step_hafnia_less_silica_eV": -2.078, "slab_gap_eV": 0.624, "highest_filled_state_shares": {"O": 0.93, "Si": 0.05, "Hf": 0.0, "Sr": 0.02, "Tc": 0.0}, "lowest_empty_state_shares": {"O": 0.5, "Si": 0.0, "Hf": 0.02, "Sr": 0.01, "Tc": 0.48}, "threshold_shift_V": 0.438, "largest_force_left_eV_per_angstrom": 0.113, "dopants": {"Sr": {"effective_coordination_number": 4.83, "oxygen_bond_angstrom": 2.524, "share_of_its_oxygens_on_Si": 0.4, "share_of_its_oxygens_on_Hf": 0.6}, "Tc": {"effective_coordination_number": 4.13, "oxygen_bond_angstrom": 1.74, "share_of_its_oxygens_on_Si": 0.0, "share_of_its_oxygens_on_Hf": 0.44}}, "Si_O_Si_bridges": 43, "oxygens_on_one_Si": 10, "O_O_bonds": 0}, "HSE06_on_that_structure": {"vacuum_step_hafnia_less_silica_eV": -2.187, "slab_gap_eV": 1.668}, "structure_from_the_learned_potentials": {"cell_angstrom": [10.5, 10.5, 30.0], "elements": "O O Si O Si O Si O O O O Si O Si O O Si O O O O O O Si O O O O Si O O O Si Si Si O O Si O O Si O Si O O Si Si O O Si O Si Si O Si Si O O O O O O O O O O O Si O O Si Si O O Hf Hf O O O Hf Hf O O O O Hf Hf O Hf O Hf Hf O O O O O O O Hf Hf O O O O O O O O O Hf Hf O O O Hf Hf O O Hf O Hf O O O O Hf O Hf Hf O Hf Hf O O O O O Hf O Hf O O O Sr Sr O O O O O O Sr O O O Sr Sr Tc O Tc O Sr O O", "tags": "000011001110110101010000001100001000010110110011101011110100011001001010111221221112122122212111212211112111122112121222212221112221122212121221111111111111111111111", "positions_angstrom": [[2.664, 7.051, 7.487], [5.564, 3.476, 7.958], [6.219, 0.589, 6.988], [2.446, 10.055, 8.898], [4.271, 4.194, 11.865], [6.4, 0.038, 10.242], [6.163, 3.412, 6.457], [1.375, 8.033, 5.454], [0.117, 9.912, 10.113], [6.764, 6.534, 10.065], [10.484, 7.594, 12.268], [8.824, 4.387, 7.276], [4.953, 5.715, 11.835], [6.659, 9.733, 11.62], [7.292, 1.156, 8.1], [0.245, 3.111, 12.354], [5.41, 6.345, 5.964], [4.165, 7.138, 9.814], [6.736, 7.254, 5.655], [1.315, 7.707, 9.895], [0.376, 8.959, 7.705], [8.032, 5.595, 7.955], [9.531, 3.603, 8.516], [0.558, 3.048, 8.538], [3.46, 4.846, 8.536], [6.916, 9.828, 6.253], [5.749, 8.354, 11.621], [6.414, 0.174, 12.889], [0.179, 8.973, 6.107], [4.008, 6.889, 5.27], [3.392, 2.081, 8.558], [5.607, 4.732, 5.64], [1.206, 3.98, 11.342], [7.649, 8.38, 6.446], [3.836, 6.4, 8.414], [9.908, 4.815, 6.135], [5.872, 1.86, 5.991], [9.497, 10.431, 11.094], [5.21, 6.528, 7.563], [0.538, 5.37, 10.953], [0.43, 1.719, 13.231], [7.77, 8.082, 8.056], [5.413, 6.944, 10.85], [9.321, 6.97, 9.887], [9.162, 8.438, 5.808], [3.307, 0.58, 7.936], [7.981, 6.801, 9.027], [1.208, 8.569, 15.91], [8.321, 9.384, 11.615], [0.934, 4.253, 6.029], [2.618, 4.249, 12.131], [4.21, 3.451, 8.822], [7.252, 1.365, 9.712], [9.358, 7.388, 16.514], [1.123, 9.126, 9.123], [4.193, 1.528, 17.141], [0.987, 2.714, 5.408], [4.371, 3.501, 10.422], [1.383, 4.032, 7.559], [1.86, 5.415, 5.396], [4.829, 0.07, 7.684], [1.234, 3.049, 10.003], [6.82, 2.734, 10.322], [2.594, 0.757, 6.481], [7.766, 3.491, 6.476], [4.837, 8.339, 14.728], [0.278, 0.039, 5.6], [2.464, 6.873, 5.867], [7.222, 7.252, 13.831], [0.528, 1.597, 7.789], [0.165, 6.955, 10.828], [1.073, 1.298, 6.26], [6.857, 6.023, 16.574], [7.685, 7.317, 20.574], [8.45, 5.211, 20.669], [2.436, 8.716, 24.309], [0.966, 8.719, 22.916], [10.238, 4.165, 20.819], [8.936, 8.727, 22.709], [2.438, 1.714, 24.309], [6.107, 8.677, 20.606], [5.946, 8.382, 18.664], [7.079, 1.172, 19.03], [1.29, 10.468, 24.73], [10.226, 0.414, 12.494], [2.437, 5.212, 24.307], [10.354, 3.466, 23.194], [7.5, 3.34, 14.929], [7.69, 5.218, 24.293], [3.735, 6.965, 24.679], [5.1, 6.967, 23.204], [9.264, 8.687, 20.453], [3.734, 10.466, 24.684], [7.776, 3.242, 20.596], [2.214, 0.982, 19.921], [5.071, 4.287, 17.846], [8.937, 1.717, 22.711], [8.233, 0.547, 16.405], [0.969, 5.215, 22.91], [5.098, 10.466, 23.206], [1.163, 2.168, 18.554], [5.135, 0.239, 16.836], [4.831, 10.341, 21.01], [1.922, 3.886, 19.157], [3.682, 8.72, 22.723], [0.151, 2.982, 16.936], [6.832, 5.31, 19.368], [4.982, 3.27, 20.915], [9.969, 2.014, 14.493], [6.212, 8.718, 22.91], [5.101, 3.466, 23.203], [8.853, 2.396, 16.151], [10.255, 6.982, 21.083], [6.214, 1.715, 22.917], [7.458, 3.31, 17.408], [10.355, 6.967, 23.192], [0.751, 5.483, 19.624], [8.987, 6.97, 24.662], [6.544, 10.465, 24.728], [7.689, 8.718, 24.295], [8.94, 5.219, 22.708], [6.009, 4.142, 16.09], [1.29, 3.467, 24.73], [8.985, 10.47, 24.672], [3.686, 1.714, 22.723], [5.15, 5.739, 14.955], [7.553, 6.976, 18.226], [2.557, 1.49, 17.111], [7.692, 1.716, 24.299], [10.352, 10.47, 23.196], [3.734, 3.462, 24.679], [3.935, 1.563, 20.59], [8.583, 1.327, 20.526], [6.214, 5.218, 22.909], [6.545, 3.47, 24.724], [1.292, 6.964, 24.725], [4.974, 7.203, 21.155], [8.985, 3.468, 24.664], [6.338, 3.227, 19.072], [3.686, 5.213, 22.723], [6.97, 10.156, 17.613], [0.968, 1.718, 22.914], [6.546, 6.969, 24.723], [10.239, 10.34, 21.094], [4.132, 5.382, 19.918], [2.286, 8.9, 20.69], [4.529, 2.576, 15.892], [1.226, 6.15, 17.377], [9.876, 1.57, 19.113], [1.957, 1.533, 13.673], [6.925, 8.408, 16.298], [2.207, 6.663, 19.993], [1.992, 3.281, 15.388], [4.595, 1.934, 18.686], [7.68, 10.015, 20.876], [9.322, 5.973, 18.879], [9.389, 8.718, 13.868], [7.478, 2.91, 12.506], [0.444, 7.682, 17.135], [8.445, 8.878, 18.553], [6.094, 7.277, 15.112], [4.985, 3.296, 12.987], [4.422, 1.026, 13.823], [8.767, 1.173, 10.401], [0.526, 8.522, 18.668]]}, "structure_after_r2SCAN": {"cell_angstrom": [10.5, 10.5, 30.0], "elements": "O O Si O Si O Si O O O O Si O Si O O Si O O O O O O Si O O O O Si O O O Si Si Si O O Si O O Si O Si O O Si Si O O Si O Si Si O Si Si O O O O O O O O O O O Si O O Si Si O O Hf Hf O O O Hf Hf O O O O Hf Hf O Hf O Hf Hf O O O O O O O Hf Hf O O O O O O O O O Hf Hf O O O Hf Hf O O Hf O Hf O O O O Hf O Hf Hf O Hf Hf O O O O O Hf O Hf O O O Sr Sr O O O O O O Sr O O O Sr Sr Tc O Tc O Sr O O", "tags": "000011001110110101010000001100001000010110110011101011110100011001001010111221221112122122212111212211112111122112121222212221112221122212121221111111111111111111111", "positions_angstrom": [[2.664, 7.051, 7.487], [5.564, 3.476, 7.958], [6.219, 0.589, 6.988], [2.446, 10.055, 8.898], [4.246, 4.213, 11.865], [6.362, 0.059, 10.215], [6.163, 3.412, 6.457], [1.375, 8.033, 5.454], [0.062, 9.935, 10.048], [6.74, 6.547, 10.043], [10.46, 7.61, 12.27], [8.824, 4.387, 7.276], [4.927, 5.728, 11.812], [6.606, 9.76, 11.593], [7.292, 1.156, 8.1], [0.207, 3.173, 12.383], [5.41, 6.345, 5.964], [4.137, 7.157, 9.806], [6.736, 7.254, 5.655], [1.299, 7.741, 9.914], [0.376, 8.959, 7.705], [8.032, 5.595, 7.955], [9.531, 3.603, 8.516], [0.558, 3.048, 8.538], [3.46, 4.846, 8.536], [6.916, 9.828, 6.253], [5.722, 8.37, 11.59], [6.331, 0.205, 12.859], [0.179, 8.973, 6.107], [4.008, 6.889, 5.27], [3.392, 2.081, 8.558], [5.607, 4.732, 5.64], [1.183, 3.996, 11.344], [7.649, 8.38, 6.446], [3.836, 6.4, 8.414], [9.908, 4.815, 6.135], [5.872, 1.86, 5.991], [9.463, 10.462, 11.04], [5.21, 6.528, 7.563], [0.568, 5.405, 10.946], [0.263, 1.754, 13.241], [7.77, 8.082, 8.056], [5.391, 6.957, 10.828], [9.302, 6.967, 9.9], [9.162, 8.438, 5.808], [3.307, 0.58, 7.936], [7.973, 6.801, 9.021], [1.132, 8.762, 15.697], [8.276, 9.435, 11.585], [0.934, 4.253, 6.029], [2.589, 4.253, 12.16], [4.21, 3.451, 8.822], [7.212, 1.391, 9.7], [9.196, 7.755, 16.308], [1.114, 9.141, 9.115], [3.921, 1.739, 16.998], [0.987, 2.714, 5.408], [4.322, 3.499, 10.433], [1.383, 4.032, 7.559], [1.86, 5.415, 5.396], [4.829, 0.07, 7.684], [1.21, 3.05, 10.019], [6.755, 2.746, 10.317], [2.594, 0.757, 6.481], [7.766, 3.491, 6.476], [4.742, 8.588, 14.541], [0.278, 0.039, 5.6], [2.464, 6.873, 5.867], [7.137, 7.444, 13.796], [0.528, 1.597, 7.789], [0.148, 6.979, 10.828], [1.073, 1.298, 6.26], [6.695, 6.205, 16.407], [7.32, 7.593, 20.461], [8.07, 5.484, 20.526], [2.051, 9.021, 24.153], [0.581, 9.024, 22.76], [9.878, 4.449, 20.703], [8.551, 9.032, 22.553], [2.053, 2.019, 24.153], [5.736, 8.964, 20.474], [5.621, 8.637, 18.54], [6.764, 1.431, 18.872], [0.905, 10.773, 24.574], [10.253, 0.421, 12.41], [2.052, 5.517, 24.151], [9.969, 3.771, 23.038], [7.384, 3.614, 14.802], [7.306, 5.523, 24.137], [3.35, 7.27, 24.523], [4.715, 7.272, 23.048], [8.878, 8.976, 20.343], [3.349, 10.77, 24.528], [7.434, 3.518, 20.42], [1.872, 1.28, 19.737], [4.786, 4.544, 17.609], [8.552, 2.022, 22.555], [7.912, 0.775, 16.278], [0.584, 5.52, 22.754], [4.713, 10.772, 23.05], [0.863, 2.453, 18.332], [4.816, 0.414, 16.715], [4.466, 10.644, 20.854], [1.558, 4.168, 18.993], [3.298, 9.026, 22.567], [-0.033, 3.231, 16.633], [6.463, 5.594, 19.218], [4.617, 3.58, 20.746], [9.568, 1.966, 14.306], [5.827, 9.023, 22.754], [4.716, 3.771, 23.047], [8.632, 2.603, 16.026], [9.916, 7.291, 20.922], [5.829, 2.02, 22.761], [7.183, 3.517, 17.26], [9.97, 7.272, 23.036], [0.396, 5.761, 19.499], [8.602, 7.275, 24.506], [6.159, 10.77, 24.572], [7.304, 9.023, 24.139], [8.555, 5.524, 22.552], [5.808, 4.338, 15.878], [0.905, 3.772, 24.574], [8.6, 10.774, 24.516], [3.301, 2.018, 22.567], [4.963, 5.959, 14.775], [7.206, 7.236, 18.086], [2.296, 1.756, 16.952], [7.307, 2.021, 24.143], [9.967, 10.774, 23.04], [3.349, 3.767, 24.523], [3.575, 1.87, 20.435], [8.265, 1.62, 20.324], [5.829, 5.523, 22.753], [6.16, 3.775, 24.568], [0.908, 7.269, 24.569], [4.588, 7.498, 20.999], [8.6, 3.773, 24.508], [6.007, 3.502, 18.881], [3.301, 5.518, 22.567], [6.678, 10.409, 17.489], [0.583, 2.023, 22.758], [6.161, 7.274, 24.567], [9.867, 10.656, 20.915], [3.808, 5.686, 19.692], [1.934, 9.186, 20.522], [4.347, 2.741, 15.75], [0.951, 6.413, 17.272], [9.539, 1.911, 18.863], [1.748, 1.596, 13.816], [6.687, 8.587, 16.249], [1.854, 6.937, 19.849], [1.941, 3.576, 15.168], [4.303, 2.181, 18.537], [7.317, 10.311, 20.713], [8.972, 6.231, 18.748], [9.32, 8.825, 13.786], [7.407, 2.732, 12.529], [0.282, 7.97, 16.929], [8.149, 9.124, 18.428], [5.93, 7.471, 14.992], [4.918, 3.329, 13.026], [4.256, 1.008, 13.782], [8.724, 1.221, 10.399], [0.29, 8.874, 18.406]]}, "run_times": ["melt and quench of 2 cells with the learned potential PET-MAD, 64 runs (165 atoms): 2,570 to 5,866 s each on 4 vCPUs (AMD EPYC, Intel Xeon).", "r²SCAN relaxation, 127 runs (165 atoms): 171 to 1,228 s each on 16 vCPUs (AMD EPYC, Intel Xeon).", "HSE06 single point, 4 runs (165 atoms): 699 to 2,235 s each on 16 vCPUs (AMD EPYC, Intel Xeon)."]}